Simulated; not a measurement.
{"formula": "LaCoIr", "space_group": "C2/m", "property": "altermagnetism and spin splitting", "method": {"name": "r²SCAN", "program": "dft", "known_error": "Its classing of a given order agreed with a second analysis for all 137 antiferromagnets in our tests, so it is as sure as the calculated order and structure."}, "notes": ["The values leave out spin–orbit coupling.", "The remaining notes are on the crystal's structure and ground state.", "r²SCAN puts the magnetic metals Cr, Fe and Co too low in energy beside many of their compounds, so one that has been made can seem unstable, most of all where that element is among its competing phases.", "r²SCAN can give a metal moments that are too large, or that the real one lacks, and can choose the wrong order."], "caution": "The crystal's structure or ground state is in some doubt; see the notes after the results.", "values": {"is_altermagnet": false, "largest_spin_moment_within_a_sphere_μB": 1.74, "best_other_order_less_best_altermagnet_meV_per_magnetic_atom": -128}, "structure": {"cell": {"a": 9.134, "b": 5.057, "c": 5.637, "beta": 123.44}, "sites": [["La", "4i", 0.3783, 0, 0.6369], ["Co", "4e", 0.25, 0.25, 0], ["Ir", "2a", 0, 0, 0], ["Ir", "2c", 0, 0, 0.5]], "relaxed_in": "r²SCAN", "starting_structure": "a calculated one from the Alexandria database"}, "ground_state": {"method": "r²SCAN", "program": "dft", "energy_above_hull_meV_per_atom": 109, "magnetic_order": "antiferromagnetic"}, "notes_on_the_results": {"notes": ["In the calculated order, spins are parallel out to 4.57 Å, and opposed in all of the Co–Co pairs at 4.93 Å and in none at 5.06 Å. The real crystal's pattern can be another.", "It isn't an altermagnet, since a translation takes one spin's atoms to the other's, which makes the two spins' bands the same at every k-point. Of the orders that were searched, the best altermagnet lies 128 meV per Co higher. That compares the best order of each sort on the structure and k-points of the search's rougher runs, and so leaves out what each gains by relaxing.", "The remaining notes are on the crystal's structure and ground state.", "The crystal's relaxation began in space group Imma with 6 atoms in the primitive cell, and didn't keep that symmetry.", "Against the structure on which the magnetic orders were first compared, the lowest one's relaxation strains the crystal by up to 5.2% and shifts atoms by up to 0.05 Å."]}}